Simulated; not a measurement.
{"formula": "Sr5Al2As6", "space_group": "Pbam", "property": "infrared spectrum", "method": {"name": "r²SCAN+rVV10, from the harmonic vibrations at Γ and the Born charges, with the response to a field in r²SCAN", "program": "dft", "known_error": "In our tests of r²SCAN on 200 measured infrared and Raman lines of 41 crystals, half of the frequencies were within 1.6% and nine in ten within 7%, soft ones worst, but no intensity was compared with a measurement."}, "notes": ["By symmetry, the optical modes are 12Ag + 12B1g + 6B2g + 6B3g, seen in Raman spectra alone; 6B1u + 13B2u + 13B3u, seen in infrared spectra alone; and 7Au, seen in neither.", "Only a few kinds of bond are examined in naming a mode's motion, so it may also stretch others.", "The lines are at their harmonic, transverse frequencies. Stability away from Γ wasn't calculated. Intensities are areas, averaged over directions and for a mole of the formula as it's written. A relative one has the largest as 100, and is null where symmetry forbids the line. Brackets give the direction of the field that is absorbed. Only the main shares of the kinetic energy are given."], "caution": "Some of these results are doubtful; see the notes after them.", "structure": {"cell": {"a": 11.975, "b": 13.699, "c": 4.267}, "sites": [["Sr", "2a", 0, 0, 0], ["Sr", "4g", 0.0879, 0.2535, 0], ["Sr", "4g", 0.1747, 0.5118, 0], ["Al", "4h", 0.1741, 0.7094, 0.5], ["As", "4g", 0.1607, 0.8096, 0], ["As", "4h", 0.0097, 0.4085, 0.5], ["As", "4h", 0.1613, 0.1005, 0.5]], "relaxed_in": "r²SCAN+rVV10", "starting_structure": "a calculated one from the Alexandria database"}, "values": {"infrared_active_lines": 32, "strongest_line_cm-1": 283, "its_intensity_km_per_mol": 695, "total_intensity_km_per_mol": 3699, "highest_polar_longitudinal_frequency_cm-1": 340, "lines": [{"frequency_cm-1": 54, "symmetry": "Au", "relative_intensity": null, "raman_active": false, "kinetic_energy": "Sr 69%, As 27%"}, {"frequency_cm-1": 55, "symmetry": "B2g", "relative_intensity": null, "raman_active": true, "kinetic_energy": "As 47%, Sr 47%"}, {"frequency_cm-1": 58, "symmetry": "B2u (∥ b)", "relative_intensity": 1, "raman_active": false, "kinetic_energy": "Sr 65%, As 34%"}, {"frequency_cm-1": 58, "symmetry": "Ag", "relative_intensity": null, "raman_active": true, "kinetic_energy": "Sr 47%, As 44%"}, {"frequency_cm-1": 58, "symmetry": "B3g", "relative_intensity": null, "raman_active": true, "kinetic_energy": "As 52%, Sr 44%"}, {"frequency_cm-1": 59, "symmetry": "B3u (∥ a)", "relative_intensity": 1, "raman_active": false, "kinetic_energy": "Sr 61%, As 36%"}, {"frequency_cm-1": 65, "symmetry": "B1u (∥ c)", "relative_intensity": 2, "raman_active": false, "kinetic_energy": "Sr 92%"}, {"frequency_cm-1": 69, "symmetry": "Au", "relative_intensity": null, "raman_active": false, "kinetic_energy": "Sr 53%, As 46%"}, {"frequency_cm-1": 69, "symmetry": "Ag", "relative_intensity": null, "raman_active": true, "kinetic_energy": "Sr 60%, As 33%"}, {"frequency_cm-1": 76, "symmetry": "Au", "relative_intensity": null, "raman_active": false, "kinetic_energy": "Sr 71%, As 24%"}, {"frequency_cm-1": 82, "symmetry": "B3u (∥ a)", "relative_intensity": 0, "raman_active": false, "kinetic_energy": "As 48%, Sr 46%"}, {"frequency_cm-1": 83, "symmetry": "B3g", "relative_intensity": null, "raman_active": true, "kinetic_energy": "As 69%, Sr 21%"}, {"frequency_cm-1": 85, "symmetry": "B1g", "relative_intensity": null, "raman_active": true, "kinetic_energy": "Sr 87%"}, {"frequency_cm-1": 86, "symmetry": "B2g", "relative_intensity": null, "raman_active": true, "kinetic_energy": "As 81%"}, {"frequency_cm-1": 86, "symmetry": "B2u (∥ b)", "relative_intensity": 4, "raman_active": false, "kinetic_energy": "Sr 60%, As 36%"}, {"frequency_cm-1": 92, "symmetry": "B1u (∥ c)", "relative_intensity": 3, "raman_active": false, "kinetic_energy": "As 81%"}, {"frequency_cm-1": 93, "symmetry": "B3u (∥ a)", "relative_intensity": 0, "raman_active": false, "kinetic_energy": "Sr 50%, As 46%"}, {"frequency_cm-1": 96, "symmetry": "Au", "relative_intensity": null, "raman_active": false, "kinetic_energy": "As 62%, Sr 30%"}, {"frequency_cm-1": 96, "symmetry": "Ag", "relative_intensity": null, "raman_active": true, "kinetic_energy": "Sr 67%, As 31%"}, {"frequency_cm-1": 98, "symmetry": "B1g", "relative_intensity": null, "raman_active": true, "kinetic_energy": "As 64%, Sr 31%"}, {"frequency_cm-1": 103, "symmetry": "B1u (∥ c)", "relative_intensity": 0, "raman_active": false, "kinetic_energy": "Sr 94%"}, {"frequency_cm-1": 103, "symmetry": "B3u (∥ a)", "relative_intensity": 0, "raman_active": false, "kinetic_energy": "Sr 64%, As 36%"}, {"frequency_cm-1": 103, "symmetry": "B2g", "relative_intensity": null, "raman_active": true, "kinetic_energy": "As 56%, Sr 40%"}, {"frequency_cm-1": 107, "symmetry": "B1g", "relative_intensity": null, "raman_active": true, "kinetic_energy": "As 76%, Sr 17%"}, {"frequency_cm-1": 108, "symmetry": "B3g", "relative_intensity": null, "raman_active": true, "kinetic_energy": "As 65%, Sr 32%"}, {"frequency_cm-1": 108, "symmetry": "Ag", "relative_intensity": null, "raman_active": true, "kinetic_energy": "As 63%, Sr 30%"}, {"frequency_cm-1": 109, "symmetry": "B2u (∥ b)", "relative_intensity": 15, "raman_active": false, "kinetic_energy": "Sr 78%, As 16%"}, {"frequency_cm-1": 111, "symmetry": "B3u (∥ a)", "relative_intensity": 1, "raman_active": false, "kinetic_energy": "Sr 63%, As 36%"}, {"frequency_cm-1": 113, "symmetry": "B3g", "relative_intensity": null, "raman_active": true, "kinetic_energy": "Sr 75%, As 25%"}, {"frequency_cm-1": 115, "symmetry": "B2u (∥ b)", "relative_intensity": 29, "raman_active": false, "kinetic_energy": "As 67%, Sr 29%"}, {"frequency_cm-1": 116, "symmetry": "B2g", "relative_intensity": null, "raman_active": true, "kinetic_energy": "Sr 75%, As 25%"}, {"frequency_cm-1": 121, "symmetry": "B1g", "relative_intensity": null, "raman_active": true, "kinetic_energy": "As 60%, Sr 22%, Al 17%"}, {"frequency_cm-1": 121, "symmetry": "B2u (∥ b)", "relative_intensity": 0, "raman_active": false, "kinetic_energy": "As 72%, Sr 27%"}, {"frequency_cm-1": 127, "symmetry": "Ag", "relative_intensity": null, "raman_active": true, "kinetic_energy": "As 74%, Sr 19%"}, {"frequency_cm-1": 129, "symmetry": "B3u (∥ a)", "relative_intensity": 40, "raman_active": false, "kinetic_energy": "As 57%, Sr 40%"}, {"frequency_cm-1": 129, "symmetry": "B1u (∥ c)", "relative_intensity": 6, "raman_active": false, "kinetic_energy": "As 76%, Sr 24%"}, {"frequency_cm-1": 130, "symmetry": "B2u (∥ b)", "relative_intensity": 12, "raman_active": false, "kinetic_energy": "Sr 54%, As 40%"}, {"frequency_cm-1": 131, "symmetry": "B1g", "relative_intensity": null, "raman_active": true, "kinetic_energy": "Sr 73%, As 24%"}, {"frequency_cm-1": 138, "symmetry": "Au", "relative_intensity": null, "raman_active": false, "kinetic_energy": "As 51%, Sr 49%"}, {"frequency_cm-1": 139, "symmetry": "B2u (∥ b)", "relative_intensity": 2, "raman_active": false, "kinetic_energy": "Sr 71%, As 18%"}, {"frequency_cm-1": 142, "symmetry": "B3u (∥ a)", "relative_intensity": 1, "raman_active": false, "kinetic_energy": "Sr 60%, As 30%"}, {"frequency_cm-1": 146, "symmetry": "B1g", "relative_intensity": null, "raman_active": true, "kinetic_energy": "As 68%, Sr 30%"}, {"frequency_cm-1": 148, "symmetry": "B2u (∥ b)", "relative_intensity": 30, "raman_active": false, "kinetic_energy": "As 49%, Sr 49%"}, {"frequency_cm-1": 149, "symmetry": "B1g", "relative_intensity": null, "raman_active": true, "kinetic_energy": "Sr 82%"}, {"frequency_cm-1": 150, "symmetry": "B3u (∥ a)", "relative_intensity": 0, "raman_active": false, "kinetic_energy": "As 73%, Sr 25%"}, {"frequency_cm-1": 151, "symmetry": "Ag", "relative_intensity": null, "raman_active": true, "kinetic_energy": "Sr 74%, As 25%"}, {"frequency_cm-1": 152, "symmetry": "B2u (∥ b)", "relative_intensity": 11, "raman_active": false, "kinetic_energy": "As 73%, Sr 27%"}, {"frequency_cm-1": 154, "symmetry": "B2g", "relative_intensity": null, "raman_active": true, "kinetic_energy": "As 75%, Sr 25%"}, {"frequency_cm-1": 155, "symmetry": "B3g", "relative_intensity": null, "raman_active": true, "kinetic_energy": "As 73%, Sr 27%"}, {"frequency_cm-1": 155, "symmetry": "Au", "relative_intensity": null, "raman_active": false, "kinetic_energy": "As 73%, Sr 27%"}, {"frequency_cm-1": 156, "symmetry": "Ag", "relative_intensity": null, "raman_active": true, "kinetic_energy": "As 61%, Sr 39%"}, {"frequency_cm-1": 158, "symmetry": "B1u (∥ c)", "relative_intensity": 85, "raman_active": false, "kinetic_energy": "As 65%, Sr 35%"}, {"frequency_cm-1": 164, "symmetry": "B3u (∥ a)", "relative_intensity": 42, "raman_active": false, "kinetic_energy": "Sr 54%, As 45%"}, {"frequency_cm-1": 171, "symmetry": "Ag", "relative_intensity": null, "raman_active": true, "kinetic_energy": "As 68%, Sr 24%"}, {"frequency_cm-1": 172, "symmetry": "B2u (∥ b)", "relative_intensity": 3, "raman_active": false, "kinetic_energy": "Sr 50%, As 50%"}, {"frequency_cm-1": 175, "symmetry": "B1g", "relative_intensity": null, "raman_active": true, "kinetic_energy": "As 54%, Sr 38%"}, {"frequency_cm-1": 178, "symmetry": "B3u (∥ a)", "relative_intensity": 27, "raman_active": false, "kinetic_energy": "As 55%, Sr 44%"}, {"frequency_cm-1": 179, "symmetry": "B1g", "relative_intensity": null, "raman_active": true, "kinetic_energy": "As 92%"}, {"frequency_cm-1": 186, "symmetry": "Ag", "relative_intensity": null, "raman_active": true, "kinetic_energy": "As 70%, Sr 28%"}, {"frequency_cm-1": 192, "symmetry": "B2u (∥ b)", "relative_intensity": 0, "raman_active": false, "kinetic_energy": "As 66%, Sr 34%"}, {"frequency_cm-1": 194, "symmetry": "B3u (∥ a)", "relative_intensity": 3, "raman_active": false, "kinetic_energy": "As 59%, Sr 40%"}, {"frequency_cm-1": 230, "symmetry": "B3u (∥ a)", "relative_intensity": 39, "raman_active": false, "kinetic_energy": "Al 77%, As 16%", "motion": "stretches Al–As"}, {"frequency_cm-1": 231, "symmetry": "Ag", "relative_intensity": null, "raman_active": true, "kinetic_energy": "As 94%", "motion": "stretches As–As"}, {"frequency_cm-1": 232, "symmetry": "B1g", "relative_intensity": null, "raman_active": true, "kinetic_energy": "As 95%", "motion": "stretches As–As"}, {"frequency_cm-1": 236, "symmetry": "B2u (∥ b)", "relative_intensity": 12, "raman_active": false, "kinetic_energy": "Al 76%, As 16%", "motion": "stretches Al–As"}, {"frequency_cm-1": 248, "symmetry": "Ag", "relative_intensity": null, "raman_active": true, "kinetic_energy": "Al 70%, As 22%", "motion": "stretches Al–As"}, {"frequency_cm-1": 252, "symmetry": "B1g", "relative_intensity": null, "raman_active": true, "kinetic_energy": "Al 71%, As 22%", "motion": "stretches Al–As"}, {"frequency_cm-1": 282, "symmetry": "Au", "relative_intensity": null, "raman_active": false, "kinetic_energy": "Al 83%, As 16%", "motion": "stretches Al–As"}, {"frequency_cm-1": 283, "symmetry": "B1u (∥ c)", "relative_intensity": 100, "raman_active": false, "kinetic_energy": "Al 83%, As 16%", "motion": "stretches Al–As"}, {"frequency_cm-1": 283, "symmetry": "B3g", "relative_intensity": null, "raman_active": true, "kinetic_energy": "Al 84%, As 16%", "motion": "stretches Al–As"}, {"frequency_cm-1": 284, "symmetry": "B2g", "relative_intensity": null, "raman_active": true, "kinetic_energy": "Al 84%, As 16%", "motion": "stretches Al–As"}, {"frequency_cm-1": 328, "symmetry": "B3u (∥ a)", "relative_intensity": 35, "raman_active": false, "kinetic_energy": "Al 85%", "motion": "stretches Al–As"}, {"frequency_cm-1": 330, "symmetry": "Ag", "relative_intensity": null, "raman_active": true, "kinetic_energy": "Al 84%", "motion": "stretches Al–As"}, {"frequency_cm-1": 335, "symmetry": "B2u (∥ b)", "relative_intensity": 26, "raman_active": false, "kinetic_energy": "Al 84%", "motion": "stretches Al–As"}, {"frequency_cm-1": 351, "symmetry": "B1g", "relative_intensity": null, "raman_active": true, "kinetic_energy": "Al 81%, As 18%", "motion": "stretches Al–As"}]}, "ground_state": {"method": "r²SCAN+rVV10", "program": "dft", "energy_above_hull_meV_per_atom": 19, "magnetic_order": "none"}, "notes_on_the_results": {"notes": ["The second strongest line, at 158 cm⁻¹, is 85% as strong as the strongest, so a small error could make them change places.", "The Born charges, as means over directions and each element's atoms, are 2.35 for Sr, 2.08 for Al and −2.65 for As. A line's dipole needn't follow from the mean Born charges, since their principal values run from 1.27 to 3.44 for Sr, from 1.47 to 2.61 for Al and from −3.48 to −1.77 for As.", "The remaining notes are on the crystal's structure and ground state.", "In r²SCAN+rVV10, a gap as narrow as this crystal's is often half the real one, or less."]}, "run_times": {"this_property": ["r²SCAN+rVV10 finite-difference Γ-point phonons with their ground state (26 atoms, 56 k-points): 11 min on 16 vCPUs (Intel Xeon).", "r²SCAN DFPT permittivity and Born charges with their ground state (26 atoms, 56 k-points, further k-points of its own for the field's response): 6.4 min on 16 vCPUs (Intel Xeon).", "Together these used 4.5 vCPU-hours."]}}